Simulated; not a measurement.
{"property": "adsorption energy", "adsorbate": "BuPO3H2", "adsorbate_name": "butylphosphonic acid", "adsorbate_formula": "C4H11O3P", "surface": "bare W(110)", "series": ["Adsorption of butyl compounds, BuX, on bare W(110), changing the head group X", "Adsorption of BuPO3H2 on the close-packed faces of bare metals, changing the metal", "Adsorption of BuPO3H2 on the metals, nitrides and oxides that meet in selective deposition, changing the surface"], "definition": "The energy of the slab with one adsorbate, less those of the relaxed clean slab and the free adsorbate, so that a negative one means binding. It has no zero-point, thermal or spin–orbit term.", "method": "Plane-wave PAW DFT, with a dipole correction and Gaussian smearing of 0.2 eV, extrapolated to none. r²SCAN+rVV10 relaxed the slabs at a cutoff of 570 eV with a shifted 2×2 mesh, and their energies are single points with a shifted 3×3 mesh. rev-vdW-DF2 and vdW-DF2 each relaxed the lowest structure and its references again, with no search of its own (so a looser form may be lower in it) and with the slab scaled to its own lattice, at 510 eV (570 for vdW-DF2). The free adsorbate is in a box, at Γ with 0.01 eV of smearing, relaxed from a conformer that the learned potential OrbMol chose. The DFT code's cutoffs are the middle of a smooth edge, and its single points have its search for lower electronic states. The slab's runs have no spin.", "slab": "The slab was cut from the bulk crystal, with 4 atomic layers. The lowest 2 are held at the bulk's places. Its pattern was then repeated in a wider cell. Its cell has 84 W, and one adsorbate on one side, which is 0.67 per nm².", "search": "The learned potential PET-MAD with D3 and another learned potential proposed poses from 240 starts and 48 further moves. DFT took a few steps in 10 trials, and went on to relax 5. The search was for the whole molecule, and didn't look for its reactions, whose products may lie much lower. Starts were put in contact, so a barrier may lie between the gas and a structure here.", "known_errors": "Against 16 measured energies of NH₃ and small organic molecules on Cu, Ag, Au and Pt, r²SCAN+rVV10 failed our check. It missed them by 0.22 eV on average (31% of their mean), always binding too strongly, and changes between like cases by 0.22 eV (42%). The other methods' errors in the energies were 11% in rev-vdW-DF2, 34% in vdW-DF2 and 55% in RPBE (4 cases). None of those adsorbates had P. Against the RPA on its own structures, on Cu, Ru, Mo and TiN, r²SCAN+rVV10 bound molecules more strongly by 0.42 eV on average (44%, in 38 cases), and atoms and radicals by 0.45 eV (12%, in 17). rev-vdW-DF2 did so by 21% and 13%. In 70 random cases, two searches that were at least as thorough as this one differed by over 0.05 eV in five (by up to 1.2 eV, or about 50%), and in a sixth only one of them found a minimum with the molecule whole. So a lower structure is missed in a few per cent or more. In 25 cases, 1.3 to 2 times the area moved the energy by 0.02 eV on average (1%), and 0.19 at most. On ten metallic faces two more held layers moved CO's and O's energies by 0.06 eV on average (2%), and by 0.13 at most.", "adsorption_energy_eV": {"r²SCAN+rVV10": -1.99, "rev-vdW-DF2": -1.7, "vdW-DF2": -1.16}, "agreement": "The 3 functionals agree on the sign. They span 0.83 eV, or 42% of r²SCAN+rVV10's value.", "lower_product_from_another_start": {"about": "So in r²SCAN+rVV10 the whole adsorbate is at best metastable. The barrier to this wasn't calculated and may be high, and other products may lie lower.", "binding": "It is split into C4H10O2P (bonded to the surface's W) and OH (bonded to the surface's W). Within the adsorbate 1 P–O bond opened.", "energy_from_the_same_zero_eV": {"r²SCAN+rVV10": -3.77, "rev-vdW-DF2": -3.49, "vdW-DF2": -2.82}}, "log10_of_the_desorption_rate_per_s": {"about": "Only an estimate, which takes the binding energy for the barrier. Its prefactor of 1e16 per second is assumed, and could be off by two or three powers of ten. Each 0.1 eV of error in the energy is about another, and r²SCAN+rVV10 mostly binds too strongly, so the true rate is probably higher, and may lie outside the range. A reaction may come first.", "150 °C": {"r²SCAN+rVV10": -8, "range_over_the_functionals": [-8, 2]}, "300 °C": {"r²SCAN+rVV10": -1, "range_over_the_functionals": [-1, 6]}}, "in_r²SCAN+rVV10": {"geometry": {"about": "A bond here is a distance within 0.4 Å of the sum of two covalent radii, or 0.3 Å with H.", "binding": "1 of its O is bonded to 2 W of the surface.", "bonds_to_the_surface": {"adsorbate O (which had bonds to 1 P) to surface W": {"ang": [2.24, 2.25], "bond_index_ICOBI": [0.26, 0.26]}}, "height_of_its_lowest_O_over_the_outermost_W_ang": 1.82, "its_most_changed_bonds_free_and_adsorbed_ang": {"P–O": [[1.468, 1.537], [1.601, 1.557], [1.604, 1.562]], "O–H": [[0.964, 1.008], [0.963, 0.989]], "P–C": [[1.787, 1.773]]}, "largest_move_in_the_slab_but_for_H_ang": {"W": 0.08}, "shortest_distance_to_its_periodic_images_ang": 5.91}, "parts_of_the_energy_eV": {"straining_the_slab": 0.13, "straining_the_adsorbate": 0.43, "between_its_periodic_images_without_the_slab": 0.0, "joining_the_two_in_those_shapes": -2.55}, "rVV10's_term_within_the_whole_eV": -0.65, "bader_charges_e": {"net_on_the_adsorbate's_atoms": -0.14, "at_its_closest_bonds_before_and_after": {"adsorbate O (which had bonds to 1 P)": [-1.54, -1.54], "surface W": [-0.06, 0.12]}}, "dipole_of_the_free_adsorbate_debye": 1.45, "work_function_clean_and_covered_eV": [4.99, 4.06], "d_band_centre_of_the_clean_site_from_the_fermi_level_eV": {"W": 0.01}, "other_relaxed_structures": [{"binding": "1 of its O is bonded to 1 W of the surface.", "closest_bonds": ["adsorbate O (which had bonds to 1 P) to surface W, 2.05 Å"], "energy_from_the_same_zero_eV": -1.99}, {"binding": "1 of its O is bonded to 1 W of the surface.", "closest_bonds": ["adsorbate O (which had bonds to 1 P) to surface W, 2.09 Å"], "energy_from_the_same_zero_eV": -1.96}], "structure": {"about": "In Å, from the slab's nearest atom, with z along the outward normal.", "cell_ang": [[12.938, 0.0, 0.0], [-5.986, 11.47, 0.0], [0.0, 0.0, 31.0]], "adsorbate": ["C 4.17 -0.92 3.82", "C 2.81 -1.53 3.56", "C 1.78 -1.11 4.61", "C 0.41 -1.80 4.47", "P -0.59 -1.22 3.13", "O 0.11 -1.37 1.78", "O -1.92 -2.02 3.19", "O -0.84 0.30 3.41", "H 4.13 0.17 3.80", "H 4.56 -1.22 4.80", "H 4.89 -1.24 3.07", "H 2.88 -2.62 3.53", "H 2.46 -1.21 2.56", "H 2.17 -1.35 5.60", "H 1.65 -0.02 4.59", "H 0.52 -2.88 4.32", "H -0.20 -1.66 5.37", "H -2.28 -2.30 2.28", "H -1.08 0.82 2.60"], "nearest_atoms_of_the_slab": ["W 0.00 0.00 0.00", "W 0.12 -2.76 0.01", "W -2.61 -1.10 -0.09", "W 2.72 -1.65 -0.08", "W -2.37 -3.82 -0.04", "W 5.20 -0.56 -0.05", "W -2.74 1.62 -0.04", "W -0.23 2.69 -0.04", "W 2.49 1.08 -0.06", "W -5.07 -2.21 -0.04", "W 5.38 -3.31 -0.05"]}}, "as_the_other_functionals_relaxed_it": {"rev-vdW-DF2": {"lattice_longer_by_percent": 0.3, "bond_from_its_O_to_W_ang": 2.25}, "vdW-DF2": {"lattice_longer_by_percent": 2.7, "bond_from_its_O_to_W_ang": 2.36}}, "orbital_levels_from_the_vacuum_eV": {"about": "An empty level within 1.2 eV of the vacuum is left out.", "r²SCAN+rVV10": {"free_adsorbate": {"highest_filled": -7.17}}}, "runs_below": "They are those on the slab with its adsorbate, and any that ran out of memory. The references' had like inputs, and are left out with their warnings. The first steps were stopped after six on purpose, which the DFT code can call a failure.", "run_times": ["relaxations with a learned potential, and not DFT (103 atoms): 43 s on one shared H100.", "search for poses with the learned potential PET-MAD-S 1.6.0 and D3 (103 atoms): 1,153 s on 16 vCPUs (AMD EPYC).", "r²SCAN+rVV10 first steps from several poses in the DFT code, 3 runs (103 atoms): 1,306 to 2,961 s each on 8 vCPUs (AMD EPYC).", "r²SCAN+rVV10 relaxation, 5 runs (103 atoms): 1,898 to 2,743 s each on 8 vCPUs (AMD EPYC).", "r²SCAN+rVV10 single point, 6 runs (103 atoms): 418 to 1,117 s each on 16 vCPUs (AMD EPYC, Intel Xeon).", "rev-vdW-DF2 relaxation, 2 runs (103 atoms): 737 to 872 s each on 8 vCPUs (AMD EPYC).", "rev-vdW-DF2 single point, 2 runs (103 atoms): 153 to 180 s each on 16 vCPUs (AMD EPYC).", "run in the DFT code that needed more memory, 2 runs: 132 to 167 s each on 8 vCPUs (AMD EPYC).", "vdW-DF2 relaxation, 2 runs (103 atoms): 572 to 1,110 s each on 16 vCPUs (AMD EPYC).", "vdW-DF2 single point, 2 runs (103 atoms): 175 to 210 s each on 16 vCPUs (AMD EPYC)."]}